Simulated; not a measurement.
{"fragment": "O", "formula": "O", "face": "Mo(110)", "about": "Part of a network of reactions for the thermal atomic layer deposition of Mo on itself. The slab was cut from the crystal at rev-vdW-DF2's lattice (a = 3.149 Å), and is 6.7 Å thick, with its lowest 50% of atoms held. In rev-vdW-DF2's tests of this slab with Cl, CO and an adatom, a finer k-mesh than the energies' moved an energy of adsorption by up to 0.03 eV (1.5%), a wider cell (where the site was the same) by 0.02 eV (0.8%), and more held layers by 0.02 eV (0.9%), where the percentages are of those energies' mean size. ", "method": "Plane-wave PAW DFT. rev-vdW-DF2 made the structures and vibrations, from starts that learned potentials proposed, and r²SCAN+rVV10, optB88-vdW and RPBE are single points on those structures. optB88-vdW is close kin to rev-vdW-DF2, so their agreement shows little, and RPBE has no dispersion, so it binds large fragments too weakly. A star marks what is adsorbed. Each fragment is alone in its cell on a clean face, where a film that grows is crowded and rough. Energies are electronic, with no zero-point energy unless they say so. The slab is Mo64, with its lowest 32 atoms held, in a cell of 1.12 nm² by 22.5 Å, with a dipole correction. Its k-mesh is 2×2 shifted for structures and 3×3 for energies, which are extrapolated from a Gaussian smearing of 0.2 eV. Each energy had a search for lower electronic states. rev-vdW-DF2's also tested for a magnet, and the other methods have spin only where it found one. Free molecules and solids were relaxed in rev-vdW-DF2 too, in cells and meshes of their own, and each method has one cutoff for them and the slab. Atoms count as bonded within 1.22 times the sum of their covalent radii plus 0.1 Å, and hollows of different stacking aren't told apart. Wavenumbers are with the slab held still, so by the reduced mass the stretch of a bond to one of its atoms is too low, by up to about half where that atom is much the lighter.", "search": "The learned potential PET-MAD relaxed 32 starts, which were made by docking it at random sites. Another learned potential relaxed 48 more starts. DFT relaxed 2 of the proposed structures.", "known_errors": ["Against 9 binding energies of H, O and small molecules on Ru, Rh and Ir, derived from measurements, the mean absolute error was 0.33 eV (29% of the mean size) in rev-vdW-DF2, 0.49 (43%) in r²SCAN+rVV10, 0.33 (29%) in optB88-vdW and 0.29 (25%) in RPBE. In rev-vdW-DF2, all of them were too strong. RPBE's error is mostly that of NH₃ and two alkanes, which it binds too weakly or not at all. In rev-vdW-DF2, 7 differences between them of over 0.2 eV (0.61 on average) were 25% off, and 100% had the right sign. So rev-vdW-DF2 missed our pass mark (0.2 eV and 25%, with differences under 50% off and 85% right in sign). Trends between faces are barely tested. No measured case had a halogen, a precursor or a large ligand, or was on Mo or a compound.", "A random 75 early fragments were searched again, about three times as hard and from another seed. In rev-vdW-DF2 that found a state over 0.1 eV lower (3% of a mean formation energy) in 6 of them, by at most 0.8 eV. The larger ones among them had had about 50 to 65 starts on PET-MAD, where later ones have 112."], "formation_energy_eV": {"reaction": "H2O(g) → O* + H2(g)", "rev-vdW-DF2": -1.82, "r²SCAN+rVV10": -1.92, "optB88-vdW": -1.91, "RPBE": -1.41, "range": "0.51 eV, 29% of their mean size (0.10 eV without RPBE)", "signs": "agree"}, "in_rev-vdW-DF2": {"bonded": "O to 3 Mo", "bonds_to_the_slab_Å": {"O1–Mo(s)": [2.03, 2.03, 2.07]}, "bader_charge_e": -1.08, "work_function_eV": {"clean": 4.84, "with_it": 4.87}, "d_band_centre_of_the_bonded_atoms_when_clean_eV": -0.21, "largest_move_of_a_slab_atom_Å": 0.15, "wavenumbers_cm-1": "299 373 484", "poses_and_their_eV_above_it_on_the_structures_mesh": [["O to 3 Mo", 0.0], ["O to 1 Mo", 1.28]], "structure_Å": "O1 0.00 0.00 1.21; Mo(s) -0.38 -1.64 0.08; Mo(s) -1.38 0.98 0.03; Mo(s) 1.42 0.90 0.08"}, "run_times": ["a search for a fragment's poses with the learned potential PET-MAD (65 atoms): 39 s on 16 vCPUs (AMD EPYC).", "relaxations with a learned potential, and not DFT (65 atoms): 4 s on one shared H100.", "rev-vdW-DF2 relaxation of a slab, 3 runs (64 to 65 atoms): 29 to 47 s each on 16 vCPUs (AMD EPYC).", "rev-vdW-DF2 single point on a slab, with a search for lower electronic states, 3 runs (64 to 65 atoms): 19 to 242 s each on 16 vCPUs (AMD EPYC).", "r²SCAN+rVV10 single point on a slab, with a search for lower electronic states, 2 runs (64 to 65 atoms): 98 to 123 s each on 16 vCPUs (AMD EPYC).", "optB88-vdW single point on a slab, with a search for lower electronic states, 2 runs (64 to 65 atoms): 37 to 38 s each on 16 vCPUs (AMD EPYC).", "RPBE single point on a slab, with a search for lower electronic states, 2 runs (64 to 65 atoms): 28 to 32 s each on 16 vCPUs (AMD EPYC).", "rev-vdW-DF2 force constants of an adsorbate by finite differences in the DFT code (65 atoms): 69 s on 16 vCPUs (AMD EPYC)."]}